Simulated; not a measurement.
{"material": "amorphous Ba₀.₈Si₀.₂O₁.₂ on GaN", "family": "amorphous insulators on GaN and silicon carbide", "design": {"channel": "GaN", "host": "Ba", "guest": "Si", "share": 0.2, "nitrogen": 0}, "what": "one periodic stack of amorphous Ba₀.₈Si₀.₂O₁.₂ and GaN(0001), with two interfaces", "formula": "Ba36Ga120H18N120O63Si9", "method": "Quenched from the melt with the learned potential PET-MAD, and partly relaxed in r²SCAN with the channel's inner planes held. The barriers use this stack's line-up, HSE06 edges for the channel, and dielectric-dependent PBE0 edges for the vibrating glass. The channel is two mirrored halves, whose backs are capped with hydrogen and face each other across a gap.", "check_against_measurements": {"summary": "Barriers for holes were compared with 18 photoemission values from three groups, mostly of simple oxides on GaN. A change of insulator within one group's values was 0.63 eV off, against 1.03 eV for predicting no change, but among the metal oxides alone it was hardly better than predicting no change. Barriers for electrons failed the same check (1.6 eV off, no better than no change), and oxynitrides, the interface's own dipole and the other properties are unchecked.", "properties": {"barrier for holes": {"bar": "missed, with an error in a change of 0.63 eV, where 0.5 was allowed and predicting no change gives 1.03", "least_change_taken_as_resolved": "0.65 eV"}}, "failed": {"barrier for electrons": "an error in a change of 1.63 eV, against a bar of 0.50 and 1.60 for predicting no change"}}, "known_limit": "Against 12 measured cases on GaN and SiC, ten of this method's conduction edges were within about 0.8 eV, as often high as low. MgO's was about 3 eV too low, and that of an oxide of Al and Ti 1.5 eV too high. So a change in the barrier for electrons between insulators was no better than predicting none.", "caveats": ["By our own rule, a cell is partly crystallised if its cations' strongest Bragg peak is over half a perfect crystal's. Glassy ones have 0.15 to 0.4 of it, and some lie between.", "The hybrid's gaps of these glasses can miss those of real films by about 2 eV either way. Silica's is 9.9 eV against a measured 8.9 (Afanas'ev and Stesmans, 2000), and MgO's barriers on GaN are 2.3 eV for holes and 0.1 for electrons, against a measured 1.2 and 2.8 (Supardan and colleagues, 2019)."], "quench_ps": 13.8, "partly_crystallised": false, "strongest_bragg_peak_of_the_cations": 0.241, "barriers_ev": {"electrons": 1.562, "holes": 0.194}, "r2scan_gap_at_one_k_point_ev": 1.828, "largest_force_left_ev_angstrom": 0.322, "structure_from_learned_potential": {"lattice_angstrom": [[9.567, 5.524, 0.0], [-9.567, 5.524, 0.0], [0.0, 0.0, 51.986]], "sites_fractional": [["Ga", 0.9942, 0.4958, 0.5406], ["Ga", 0.1637, 0.8263, 0.5434], ["Ga", 0.0062, 0.0034, 0.5428], ["Ga", 0.1745, 0.3369, 0.5434], ["Ga", 0.3458, 0.6724, 0.5405], ["Ga", 0.341, 0.1716, 0.5418], ["Ga", 0.52, 0.5036, 0.5359], ["Ga", 0.6722, 0.8407, 0.5387], ["Ga", 0.5011, 0.003, 0.5405], ["Ga", 0.6696, 0.3566, 0.5389], ["Ga", 0.8206, 0.6537, 0.5356], ["Ga", 0.837, 0.1735, 0.5338], ["N", 0.1705, 0.6622, 0.5294], ["N", 0.3306, 0.9967, 0.5293], ["N", 0.1714, 0.1693, 0.5292], ["N", 0.345, 0.5032, 0.5293], ["N", 0.5054, 0.8404, 0.5267], ["N", 0.4987, 0.3304, 0.5246], ["N", 0.6703, 0.6794, 0.5247], ["N", 0.8397, 0.0065, 0.5278], ["N", 0.6684, 0.178, 0.5298], ["N", 0.8397, 0.5017, 0.5243], ["N", 0.9957, 0.8285, 0.5293], ["N", 0.0083, 0.3362, 0.5277], ["Ga", 0.1672, 0.6667, 0.491], ["Ga", 0.332, 0.9994, 0.491], ["Ga", 0.1678, 0.1675, 0.4912], ["Ga", 0.3339, 0.5001, 0.4905], ["Ga", 0.5, 0.8337, 0.4896], ["Ga", 0.4988, 0.3316, 0.4883], ["Ga", 0.6669, 0.6685, 0.4879], ["Ga", 0.8349, 0.9992, 0.4894], ["Ga", 0.6649, 0.1679, 0.4897], ["Ga", 0.8344, 0.4996, 0.488], ["Ga", 0.0009, 0.8337, 0.4907], ["Ga", 0.0036, 0.3359, 0.4896], ["N", 0.0, 0.5, 0.4774], ["N", 0.1667, 0.8333, 0.4774], ["N", 0.0, 0.0, 0.4774], ["N", 0.1667, 0.3333, 0.4774], ["N", 0.3333, 0.6667, 0.4774], ["N", 0.3333, 0.1667, 0.4774], ["N", 0.5, 0.5, 0.4774], ["N", 0.6667, 0.8333, 0.4774], ["N", 0.5, 0.0, 0.4774], ["N", 0.6667, 0.3333, 0.4774], ["N", 0.8333, 0.6667, 0.4774], ["N", 0.8333, 0.1667, 0.4774], ["Ga", 0.0, 0.5, 0.4398], ["Ga", 0.1667, 0.8333, 0.4398], ["Ga", 0.0, 0.0, 0.4398], ["Ga", 0.1667, 0.3333, 0.4398], ["Ga", 0.3333, 0.6667, 0.4398], ["Ga", 0.3333, 0.1667, 0.4398], ["Ga", 0.5, 0.5, 0.4398], ["Ga", 0.6667, 0.8333, 0.4398], ["Ga", 0.5, 0.0, 0.4398], ["Ga", 0.6667, 0.3333, 0.4398], ["Ga", 0.8333, 0.6667, 0.4398], ["Ga", 0.8333, 0.1667, 0.4398], ["N", 0.1667, 0.6667, 0.4275], ["N", 0.3333, 1.0, 0.4275], ["N", 0.1667, 0.1667, 0.4275], ["N", 0.3333, 0.5, 0.4275], ["N", 0.5, 0.8333, 0.4275], ["N", 0.5, 0.3333, 0.4275], ["N", 0.6667, 0.6667, 0.4275], ["N", 0.8333, 1.0, 0.4275], ["N", 0.6667, 0.1667, 0.4275], ["N", 0.8333, 0.5, 0.4275], ["N", 0.0, 0.8333, 0.4275], ["N", 1.0, 0.3333, 0.4275], ["Ga", 0.1667, 0.6667, 0.3898], ["Ga", 0.3333, 1.0, 0.3898], ["Ga", 0.1667, 0.1667, 0.3898], ["Ga", 0.3333, 0.5, 0.3898], ["Ga", 0.5, 0.8333, 0.3898], ["Ga", 0.5, 0.3333, 0.3898], ["Ga", 0.6667, 0.6667, 0.3898], ["Ga", 0.8333, 1.0, 0.3898], ["Ga", 0.6667, 0.1667, 0.3898], ["Ga", 0.8333, 0.5, 0.3898], ["Ga", 0.0, 0.8333, 0.3898], ["Ga", 1.0, 0.3333, 0.3898], ["N", 0.0, 0.5, 0.3775], ["N", 0.1667, 0.8333, 0.3775], ["N", 0.0, 0.0, 0.3775], ["N", 0.1667, 0.3333, 0.3775], ["N", 0.3333, 0.6667, 0.3775], ["N", 0.3333, 0.1667, 0.3775], ["N", 0.5, 0.5, 0.3775], ["N", 0.6667, 0.8333, 0.3775], ["N", 0.5, 0.0, 0.3775], ["N", 0.6667, 0.3333, 0.3775], ["N", 0.8333, 0.6667, 0.3775], ["N", 0.8333, 0.1667, 0.3775], ["Ga", 0.0, 0.5, 0.3399], ["Ga", 0.1667, 0.8333, 0.3399], ["Ga", 0.0, 0.0, 0.3399], ["Ga", 0.1667, 0.3333, 0.3399], ["Ga", 0.3333, 0.6667, 0.3399], ["Ga", 0.3333, 0.1667, 0.3399], ["Ga", 0.5, 0.5, 0.3399], ["Ga", 0.6667, 0.8333, 0.3399], ["Ga", 0.5, 0.0, 0.3399], ["Ga", 0.6667, 0.3333, 0.3399], ["Ga", 0.8333, 0.6667, 0.3399], ["Ga", 0.8333, 0.1667, 0.3399], ["N", 0.1667, 0.6667, 0.3276], ["N", 0.3333, 1.0, 0.3276], ["N", 0.1667, 0.1667, 0.3276], ["N", 0.3333, 0.5, 0.3276], ["N", 0.5, 0.8333, 0.3276], ["N", 0.5, 0.3333, 0.3276], ["N", 0.6667, 0.6667, 0.3276], ["N", 0.8333, 1.0, 0.3276], ["N", 0.6667, 0.1667, 0.3276], ["N", 0.8333, 0.5, 0.3276], ["N", 0.0, 0.8333, 0.3276], ["N", 1.0, 0.3333, 0.3276], ["H", 0.3333, 1.0, 0.3079], ["H", 0.1667, 0.1667, 0.3079], ["H", 0.3333, 0.5, 0.3079], ["H", 0.5, 0.8333, 0.3079], ["H", 0.6667, 0.6667, 0.3079], ["H", 0.6667, 0.1667, 0.3079], ["H", 0.8333, 0.5, 0.3079], ["H", 0.0, 0.8333, 0.3079], ["H", 1.0, 0.3333, 0.3079], ["Ga", 0.012, 0.4891, 0.0002], ["Ga", 0.1773, 0.8351, 0.9961], ["Ga", 0.9975, 0.0005, 0.9977], ["Ga", 0.1555, 0.3399, 0.0008], ["Ga", 0.3452, 0.6638, 0.0008], ["Ga", 0.3399, 0.1806, 0.9985], ["Ga", 0.5022, 0.5239, 0.0004], ["Ga", 0.6479, 0.8318, 0.9992], ["Ga", 0.514, 0.0049, 0.0017], ["Ga", 0.6658, 0.3316, 0.9997], ["Ga", 0.836, 0.6687, 0.9985], ["Ga", 0.8076, 0.1393, 0.0049], ["N", 0.1725, 0.6655, 0.0107], ["N", 0.3412, 0.0093, 0.0096], ["N", 0.1665, 0.1718, 0.0098], ["N", 0.3257, 0.4921, 0.0139], ["N", 0.4911, 0.8344, 0.0153], ["N", 0.5057, 0.3493, 0.0107], ["N", 0.6752, 0.6747, 0.0126], ["N", 0.83, 0.9865, 0.0134], ["N", 0.6639, 0.1728, 0.0154], ["N", 0.841, 0.4993, 0.009], ["N", 0.0079, 0.8354, 0.0096], ["N", 0.9798, 0.3123, 0.0141], ["Ga", 0.1683, 0.6679, 0.0491], ["Ga", 0.3342, 0.0009, 0.0488], ["Ga", 0.1664, 0.1671, 0.0489], ["Ga", 0.3327, 0.499, 0.0509], ["Ga", 0.4995, 0.8334, 0.0514], ["Ga", 0.5006, 0.3357, 0.0492], ["Ga", 0.6683, 0.6682, 0.0498], ["Ga", 0.8334, 0.9969, 0.0505], ["Ga", 0.666, 0.1675, 0.0519], ["Ga", 0.8344, 0.5, 0.0489], ["Ga", 0.0015, 0.8339, 0.0484], ["Ga", 0.9978, 0.331, 0.051], ["N", 0.0, 0.5, 0.0623], ["N", 0.1667, 0.8333, 0.0623], ["N", 0.0, 0.0, 0.0623], ["N", 0.1667, 0.3333, 0.0623], ["N", 0.3333, 0.6667, 0.0623], ["N", 0.3333, 0.1667, 0.0623], ["N", 0.5, 0.5, 0.0623], ["N", 0.6667, 0.8333, 0.0623], ["N", 0.5, 0.0, 0.0623], ["N", 0.6667, 0.3333, 0.0623], ["N", 0.8333, 0.6667, 0.0623], ["N", 0.8333, 0.1667, 0.0623], ["Ga", 0.0, 0.5, 0.0999], ["Ga", 0.1667, 0.8333, 0.0999], ["Ga", 0.0, 0.0, 0.0999], ["Ga", 0.1667, 0.3333, 0.0999], ["Ga", 0.3333, 0.6667, 0.0999], ["Ga", 0.3333, 0.1667, 0.0999], ["Ga", 0.5, 0.5, 0.0999], ["Ga", 0.6667, 0.8333, 0.0999], ["Ga", 0.5, 0.0, 0.0999], ["Ga", 0.6667, 0.3333, 0.0999], ["Ga", 0.8333, 0.6667, 0.0999], ["Ga", 0.8333, 0.1667, 0.0999], ["N", 0.1667, 0.6667, 0.1122], ["N", 0.3333, 1.0, 0.1122], ["N", 0.1667, 0.1667, 0.1122], ["N", 0.3333, 0.5, 0.1122], ["N", 0.5, 0.8333, 0.1122], ["N", 0.5, 0.3333, 0.1122], ["N", 0.6667, 0.6667, 0.1122], ["N", 0.8333, 1.0, 0.1122], ["N", 0.6667, 0.1667, 0.1122], ["N", 0.8333, 0.5, 0.1122], ["N", 0.0, 0.8333, 0.1122], ["N", 1.0, 0.3333, 0.1122], ["Ga", 0.1667, 0.6667, 0.1499], ["Ga", 0.3333, 1.0, 0.1499], ["Ga", 0.1667, 0.1667, 0.1499], ["Ga", 0.3333, 0.5, 0.1499], ["Ga", 0.5, 0.8333, 0.1499], ["Ga", 0.5, 0.3333, 0.1499], ["Ga", 0.6667, 0.6667, 0.1499], ["Ga", 0.8333, 1.0, 0.1499], ["Ga", 0.6667, 0.1667, 0.1499], ["Ga", 0.8333, 0.5, 0.1499], ["Ga", 0.0, 0.8333, 0.1499], ["Ga", 1.0, 0.3333, 0.1499], ["N", 0.0, 0.5, 0.1622], ["N", 0.1667, 0.8333, 0.1622], ["N", 0.0, 0.0, 0.1622], ["N", 0.1667, 0.3333, 0.1622], ["N", 0.3333, 0.6667, 0.1622], ["N", 0.3333, 0.1667, 0.1622], ["N", 0.5, 0.5, 0.1622], ["N", 0.6667, 0.8333, 0.1622], ["N", 0.5, 0.0, 0.1622], ["N", 0.6667, 0.3333, 0.1622], ["N", 0.8333, 0.6667, 0.1622], ["N", 0.8333, 0.1667, 0.1622], ["Ga", 0.0, 0.5, 0.1998], ["Ga", 0.1667, 0.8333, 0.1998], ["Ga", 0.0, 0.0, 0.1998], ["Ga", 0.1667, 0.3333, 0.1998], ["Ga", 0.3333, 0.6667, 0.1998], ["Ga", 0.3333, 0.1667, 0.1998], ["Ga", 0.5, 0.5, 0.1998], ["Ga", 0.6667, 0.8333, 0.1998], ["Ga", 0.5, 0.0, 0.1998], ["Ga", 0.6667, 0.3333, 0.1998], ["Ga", 0.8333, 0.6667, 0.1998], ["Ga", 0.8333, 0.1667, 0.1998], ["N", 0.1667, 0.6667, 0.2121], ["N", 0.3333, 1.0, 0.2121], ["N", 0.1667, 0.1667, 0.2121], ["N", 0.3333, 0.5, 0.2121], ["N", 0.5, 0.8333, 0.2121], ["N", 0.5, 0.3333, 0.2121], ["N", 0.6667, 0.6667, 0.2121], ["N", 0.8333, 1.0, 0.2121], ["N", 0.6667, 0.1667, 0.2121], ["N", 0.8333, 0.5, 0.2121], ["N", 0.0, 0.8333, 0.2121], ["N", 1.0, 0.3333, 0.2121], ["H", 0.3333, 1.0, 0.2318], ["H", 0.1667, 0.1667, 0.2318], ["H", 0.3333, 0.5, 0.2318], ["H", 0.5, 0.8333, 0.2318], ["H", 0.6667, 0.6667, 0.2318], ["H", 0.6667, 0.1667, 0.2318], ["H", 0.8333, 0.5, 0.2318], ["H", 0.0, 0.8333, 0.2318], ["H", 1.0, 0.3333, 0.2318], ["Ba", 0.8023, 0.7018, 0.7706], ["Si", 0.7056, 0.5365, 0.7118], ["O", 0.2479, 0.4565, 0.7962], ["O", 0.0043, 0.9991, 0.5775], ["O", 0.0967, 0.5369, 0.8258], ["Ba", 0.0574, 0.1709, 0.612], ["O", 0.6285, 0.4704, 0.8472], ["O", 0.4916, 0.6701, 0.9771], ["O", 0.8609, 0.6794, 0.8258], ["Ba", 0.9038, 0.7522, 0.5954], ["O", 0.4038, 0.9668, 0.7794], ["O", 0.0298, 0.4096, 0.6949], ["O", 0.9599, 0.4515, 0.6348], ["Si", 0.5114, 0.2657, 0.9474], ["Ba", 0.94, 0.4282, 0.7404], ["O", 0.5255, 0.9836, 0.5755], ["O", 0.6802, 0.5078, 0.6292], ["O", 0.2564, 0.3798, 0.6939], ["O", 0.4537, 0.7325, 0.9018], ["Si", 0.7649, 0.5584, 0.9389], ["O", 0.5939, 0.4333, 0.9393], ["O", 0.5575, 0.8664, 0.6171], ["O", 0.6697, 0.5106, 0.5611], ["Ba", 0.3737, 0.1017, 0.8699], ["O", 0.7148, 0.1578, 0.729], ["O", 0.9813, 0.0209, 0.963], ["O", 0.3632, 0.2181, 0.9625], ["O", 0.953, 0.8325, 0.6405], ["Ba", 0.1036, 0.0686, 0.752], ["Ba", 0.8006, 0.3781, 0.8255], ["Ba", 0.8944, 0.5939, 0.6627], ["Ba", 0.6472, 0.9315, 0.8667], ["O", 0.7136, 0.0663, 0.9149], ["Ba", 0.0393, 0.2191, 0.8741], ["Si", 0.1132, 0.4817, 0.7973], ["Ba", 0.2403, 0.8184, 0.7412], ["O", 0.5722, 0.0983, 0.6377], ["O", 0.1819, 0.3626, 0.5782], ["Ba", 0.5066, 0.2075, 0.7335], ["O", 0.9682, 0.9924, 0.9011], ["Ba", 0.1663, 0.0075, 0.9332], ["O", 0.3951, 0.7036, 0.5764], ["Ba", 0.2602, 0.5918, 0.667], ["O", 0.4746, 0.1729, 0.9213], ["O", 0.2548, 0.0366, 0.7163], ["Ba", 0.1241, 0.0216, 0.6739], ["O", 0.9931, 0.1528, 0.6883], ["Ba", 0.7612, 0.3006, 0.8984], ["O", 0.0877, 0.2951, 0.7339], ["Ba", 0.9439, 0.7852, 0.8777], ["Ba", 0.5053, 0.523, 0.8903], ["O", 0.4033, 0.213, 0.5746], ["O", 0.5954, 0.4884, 0.7358], ["O", 0.9256, 0.4558, 0.5732], ["O", 0.7979, 0.6628, 0.9634], ["Ba", 0.4437, 0.7428, 0.7965], ["Ba", 0.4513, 0.3687, 0.6654], ["Ba", 0.1348, 0.5989, 0.9346], ["Ba", 0.735, 0.331, 0.6081], ["O", 0.7871, 0.2052, 0.8572], ["O", 0.3392, 0.8394, 0.6426], ["Ba", 0.9252, 0.212, 0.945], ["Ba", 0.1459, 0.5758, 0.5998], ["O", 0.6595, 0.999, 0.9772], ["O", 0.0647, 0.8424, 0.7704], ["Si", 0.5354, 0.8488, 0.586], ["O", 0.9623, 0.3462, 0.7889], ["O", 0.4089, 0.5428, 0.6408], ["O", 0.8685, 0.4965, 0.9367], ["Ba", 0.2537, 0.675, 0.869], ["O", 0.36, 0.1898, 0.7756], ["O", 0.2624, 0.1845, 0.6343], ["O", 0.5831, 0.9064, 0.6678], ["O", 0.0306, 0.3754, 0.9072], ["O", 0.2078, 0.8339, 0.9614], ["Si", 0.4306, 0.1138, 0.7929], ["O", 0.867, 0.6107, 0.7221], ["Ba", 0.4795, 0.9292, 0.934], ["O", 0.6819, 0.6396, 0.6919], ["Ba", 0.77, 0.2036, 0.6803], ["O", 0.3553, 0.0867, 0.8212], ["Ba", 0.656, 0.8649, 0.7178], ["O", 0.7682, 0.6447, 0.9132], ["O", 0.1128, 0.4415, 0.9733], ["Ba", 0.3877, 0.3539, 0.8193], ["Si", 0.6987, 0.6291, 0.8345], ["O", 0.1448, 0.8, 0.5781], ["O", 0.4266, 0.8286, 0.8393], ["O", 0.8039, 0.919, 0.7583], ["Ba", 0.6718, 0.7389, 0.647], ["Ba", 0.7606, 0.8584, 0.9339], ["O", 0.6033, 0.6242, 0.8099], ["Ba", 0.7523, 0.1028, 0.7742], ["O", 0.6981, 0.7307, 0.8575], ["Ba", 0.442, 0.4406, 0.5988], ["O", 0.6002, 0.2211, 0.7932], ["Si", 0.0908, 0.3036, 0.7025], ["O", 0.6753, 0.3945, 0.6951], ["O", 0.1496, 0.6093, 0.7765], ["O", 0.4294, 0.7294, 0.7388], ["O", 0.2025, 0.8624, 0.8899], ["Ba", 0.3151, 0.0162, 0.6072], ["O", 0.3027, 0.2906, 0.8677], ["Ba", 0.3535, 0.481, 0.7442], ["Ba", 0.1434, 0.8047, 0.8105], ["Si", 0.5088, 0.9319, 0.6428], ["O", 0.6674, 0.837, 0.5746], ["O", 0.618, 0.2482, 0.9667]]}, "structure_after_r2scan": {"lattice_angstrom": [[9.567, 5.524, 0.0], [-9.567, 5.524, 0.0], [0.0, 0.0, 51.986]], "sites_fractional": [["Ga", 0.9933, 0.4948, 0.5411], ["Ga", 0.1612, 0.8241, 0.5436], ["Ga", 0.0047, 0.0027, 0.5432], ["Ga", 0.1723, 0.336, 0.5438], ["Ga", 0.3421, 0.6706, 0.5408], ["Ga", 0.3409, 0.1718, 0.5421], ["Ga", 0.5195, 0.5029, 0.5367], ["Ga", 0.6694, 0.8392, 0.5388], ["Ga", 0.4994, 0.0017, 0.5404], ["Ga", 0.6692, 0.3557, 0.539], ["Ga", 0.8199, 0.6536, 0.5361], ["Ga", 0.8365, 0.1734, 0.5343], ["N", 0.1686, 0.6611, 0.5292], ["N", 0.3292, 0.996, 0.5294], ["N", 0.1703, 0.1688, 0.5294], ["N", 0.344, 0.5025, 0.5296], ["N", 0.5029, 0.8386, 0.5267], ["N", 0.4986, 0.3307, 0.5247], ["N", 0.6693, 0.6784, 0.5248], ["N", 0.8374, 0.0053, 0.528], ["N", 0.6673, 0.1766, 0.5296], ["N", 0.8387, 0.5015, 0.5244], ["N", 0.9948, 0.8285, 0.5294], ["N", 0.0072, 0.3356, 0.5276], ["Ga", 0.1669, 0.6665, 0.4912], ["Ga", 0.3317, 0.9993, 0.4912], ["Ga", 0.1677, 0.1676, 0.4915], ["Ga", 0.3341, 0.5, 0.4909], ["Ga", 0.4997, 0.8335, 0.4897], ["Ga", 0.4988, 0.3318, 0.4885], ["Ga", 0.6668, 0.6683, 0.4882], ["Ga", 0.8347, 0.9992, 0.4898], ["Ga", 0.6648, 0.1679, 0.4899], ["Ga", 0.8344, 0.4999, 0.4882], ["Ga", 0.0005, 0.8335, 0.491], ["Ga", 0.0035, 0.3359, 0.4898], ["N", 0.0, 0.5, 0.4774], ["N", 0.1667, 0.8333, 0.4774], ["N", 0.0, 0.0, 0.4774], ["N", 0.1667, 0.3333, 0.4774], ["N", 0.3333, 0.6667, 0.4774], ["N", 0.3333, 0.1667, 0.4774], ["N", 0.5, 0.5, 0.4774], ["N", 0.6667, 0.8333, 0.4774], ["N", 0.5, 0.0, 0.4774], ["N", 0.6667, 0.3333, 0.4774], ["N", 0.8333, 0.6667, 0.4774], ["N", 0.8333, 0.1667, 0.4774], ["Ga", 0.0, 0.5, 0.4398], ["Ga", 0.1667, 0.8333, 0.4398], ["Ga", 0.0, 0.0, 0.4398], ["Ga", 0.1667, 0.3333, 0.4398], ["Ga", 0.3333, 0.6667, 0.4398], ["Ga", 0.3333, 0.1667, 0.4398], ["Ga", 0.5, 0.5, 0.4398], ["Ga", 0.6667, 0.8333, 0.4398], ["Ga", 0.5, 0.0, 0.4398], ["Ga", 0.6667, 0.3333, 0.4398], ["Ga", 0.8333, 0.6667, 0.4398], ["Ga", 0.8333, 0.1667, 0.4398], ["N", 0.1667, 0.6667, 0.4275], ["N", 0.3333, 1.0, 0.4275], ["N", 0.1667, 0.1667, 0.4275], ["N", 0.3333, 0.5, 0.4275], ["N", 0.5, 0.8333, 0.4275], ["N", 0.5, 0.3333, 0.4275], ["N", 0.6667, 0.6667, 0.4275], ["N", 0.8333, 1.0, 0.4275], ["N", 0.6667, 0.1667, 0.4275], ["N", 0.8333, 0.5, 0.4275], ["N", 0.0, 0.8333, 0.4275], ["N", 1.0, 0.3333, 0.4275], ["Ga", 0.1667, 0.6667, 0.3898], ["Ga", 0.3333, 1.0, 0.3898], ["Ga", 0.1667, 0.1667, 0.3898], ["Ga", 0.3333, 0.5, 0.3898], ["Ga", 0.5, 0.8333, 0.3898], ["Ga", 0.5, 0.3333, 0.3898], ["Ga", 0.6667, 0.6667, 0.3898], ["Ga", 0.8333, 1.0, 0.3898], ["Ga", 0.6667, 0.1667, 0.3898], ["Ga", 0.8333, 0.5, 0.3898], ["Ga", 0.0, 0.8333, 0.3898], ["Ga", 1.0, 0.3333, 0.3898], ["N", 0.0, 0.5, 0.3775], ["N", 0.1667, 0.8333, 0.3775], ["N", 0.0, 0.0, 0.3775], ["N", 0.1667, 0.3333, 0.3775], ["N", 0.3333, 0.6667, 0.3775], ["N", 0.3333, 0.1667, 0.3775], ["N", 0.5, 0.5, 0.3775], ["N", 0.6667, 0.8333, 0.3775], ["N", 0.5, 0.0, 0.3775], ["N", 0.6667, 0.3333, 0.3775], ["N", 0.8333, 0.6667, 0.3775], ["N", 0.8333, 0.1667, 0.3775], ["Ga", 0.0, 0.5, 0.3399], ["Ga", 0.1667, 0.8333, 0.3399], ["Ga", 0.0, 0.0, 0.3399], ["Ga", 0.1667, 0.3333, 0.3399], ["Ga", 0.3333, 0.6667, 0.3399], ["Ga", 0.3333, 0.1667, 0.3399], ["Ga", 0.5, 0.5, 0.3399], ["Ga", 0.6667, 0.8333, 0.3399], ["Ga", 0.5, 0.0, 0.3399], ["Ga", 0.6667, 0.3333, 0.3399], ["Ga", 0.8333, 0.6667, 0.3399], ["Ga", 0.8333, 0.1667, 0.3399], ["N", 0.1667, 0.6667, 0.3276], ["N", 0.3333, 1.0, 0.3276], ["N", 0.1667, 0.1667, 0.3276], ["N", 0.3333, 0.5, 0.3276], ["N", 0.5, 0.8333, 0.3276], ["N", 0.5, 0.3333, 0.3276], ["N", 0.6667, 0.6667, 0.3276], ["N", 0.8333, 1.0, 0.3276], ["N", 0.6667, 0.1667, 0.3276], ["N", 0.8333, 0.5, 0.3276], ["N", 0.0, 0.8333, 0.3276], ["N", 1.0, 0.3333, 0.3276], ["H", 0.3333, 1.0, 0.3079], ["H", 0.1667, 0.1667, 0.3079], ["H", 0.3333, 0.5, 0.3079], ["H", 0.5, 0.8333, 0.3079], ["H", 0.6667, 0.6667, 0.3079], ["H", 0.6667, 0.1667, 0.3079], ["H", 0.8333, 0.5, 0.3079], ["H", 0.0, 0.8333, 0.3079], ["H", 1.0, 0.3333, 0.3079], ["Ga", 0.0117, 0.4892, 0.9997], ["Ga", 0.1767, 0.8337, 0.9964], ["Ga", 0.997, 0.9997, 0.9973], ["Ga", 0.1562, 0.3404, 0.0004], ["Ga", 0.3436, 0.6624, 0.0004], ["Ga", 0.339, 0.1793, 0.9984], ["Ga", 0.5017, 0.5232, 0.0001], ["Ga", 0.6464, 0.8313, 0.9986], ["Ga", 0.5136, 0.0048, 0.0011], ["Ga", 0.6642, 0.329, 0.9999], ["Ga", 0.8353, 0.667, 0.9987], ["Ga", 0.8076, 0.1387, 0.0045], ["N", 0.1716, 0.6644, 0.011], ["N", 0.3408, 0.0088, 0.0098], ["N", 0.1665, 0.1716, 0.0099], ["N", 0.326, 0.4922, 0.014], ["N", 0.4903, 0.8337, 0.015], ["N", 0.5049, 0.3484, 0.0108], ["N", 0.6748, 0.6741, 0.0125], ["N", 0.8296, 0.9859, 0.0133], ["N", 0.6637, 0.1711, 0.0155], ["N", 0.8398, 0.4974, 0.0093], ["N", 0.0071, 0.8345, 0.0098], ["N", 0.98, 0.3122, 0.0138], ["Ga", 0.1683, 0.6677, 0.049], ["Ga", 0.3344, 0.001, 0.0485], ["Ga", 0.1663, 0.1672, 0.0486], ["Ga", 0.3328, 0.4991, 0.0508], ["Ga", 0.4993, 0.8334, 0.0512], ["Ga", 0.5004, 0.3358, 0.049], ["Ga", 0.6683, 0.6683, 0.0496], ["Ga", 0.8333, 0.9967, 0.0502], ["Ga", 0.666, 0.1673, 0.0518], ["Ga", 0.8344, 0.4998, 0.0487], ["Ga", 0.0014, 0.8338, 0.0483], ["Ga", 0.9977, 0.3309, 0.0507], ["N", 0.0, 0.5, 0.0623], ["N", 0.1667, 0.8333, 0.0623], ["N", 0.0, 0.0, 0.0623], ["N", 0.1667, 0.3333, 0.0623], ["N", 0.3333, 0.6667, 0.0623], ["N", 0.3333, 0.1667, 0.0623], ["N", 0.5, 0.5, 0.0623], ["N", 0.6667, 0.8333, 0.0623], ["N", 0.5, 0.0, 0.0623], ["N", 0.6667, 0.3333, 0.0623], ["N", 0.8333, 0.6667, 0.0623], ["N", 0.8333, 0.1667, 0.0623], ["Ga", 0.0, 0.5, 0.0999], ["Ga", 0.1667, 0.8333, 0.0999], ["Ga", 0.0, 0.0, 0.0999], ["Ga", 0.1667, 0.3333, 0.0999], ["Ga", 0.3333, 0.6667, 0.0999], ["Ga", 0.3333, 0.1667, 0.0999], ["Ga", 0.5, 0.5, 0.0999], ["Ga", 0.6667, 0.8333, 0.0999], ["Ga", 0.5, 0.0, 0.0999], ["Ga", 0.6667, 0.3333, 0.0999], ["Ga", 0.8333, 0.6667, 0.0999], ["Ga", 0.8333, 0.1667, 0.0999], ["N", 0.1667, 0.6667, 0.1122], ["N", 0.3333, 1.0, 0.1122], ["N", 0.1667, 0.1667, 0.1122], ["N", 0.3333, 0.5, 0.1122], ["N", 0.5, 0.8333, 0.1122], ["N", 0.5, 0.3333, 0.1122], ["N", 0.6667, 0.6667, 0.1122], ["N", 0.8333, 1.0, 0.1122], ["N", 0.6667, 0.1667, 0.1122], ["N", 0.8333, 0.5, 0.1122], ["N", 0.0, 0.8333, 0.1122], ["N", 1.0, 0.3333, 0.1122], ["Ga", 0.1667, 0.6667, 0.1499], ["Ga", 0.3333, 1.0, 0.1499], ["Ga", 0.1667, 0.1667, 0.1499], ["Ga", 0.3333, 0.5, 0.1499], ["Ga", 0.5, 0.8333, 0.1499], ["Ga", 0.5, 0.3333, 0.1499], ["Ga", 0.6667, 0.6667, 0.1499], ["Ga", 0.8333, 1.0, 0.1499], ["Ga", 0.6667, 0.1667, 0.1499], ["Ga", 0.8333, 0.5, 0.1499], ["Ga", 0.0, 0.8333, 0.1499], ["Ga", 1.0, 0.3333, 0.1499], ["N", 0.0, 0.5, 0.1622], ["N", 0.1667, 0.8333, 0.1622], ["N", 0.0, 0.0, 0.1622], ["N", 0.1667, 0.3333, 0.1622], ["N", 0.3333, 0.6667, 0.1622], ["N", 0.3333, 0.1667, 0.1622], ["N", 0.5, 0.5, 0.1622], ["N", 0.6667, 0.8333, 0.1622], ["N", 0.5, 0.0, 0.1622], ["N", 0.6667, 0.3333, 0.1622], ["N", 0.8333, 0.6667, 0.1622], ["N", 0.8333, 0.1667, 0.1622], ["Ga", 0.0, 0.5, 0.1998], ["Ga", 0.1667, 0.8333, 0.1998], ["Ga", 0.0, 0.0, 0.1998], ["Ga", 0.1667, 0.3333, 0.1998], ["Ga", 0.3333, 0.6667, 0.1998], ["Ga", 0.3333, 0.1667, 0.1998], ["Ga", 0.5, 0.5, 0.1998], ["Ga", 0.6667, 0.8333, 0.1998], ["Ga", 0.5, 0.0, 0.1998], ["Ga", 0.6667, 0.3333, 0.1998], ["Ga", 0.8333, 0.6667, 0.1998], ["Ga", 0.8333, 0.1667, 0.1998], ["N", 0.1667, 0.6667, 0.2121], ["N", 0.3333, 1.0, 0.2121], ["N", 0.1667, 0.1667, 0.2121], ["N", 0.3333, 0.5, 0.2121], ["N", 0.5, 0.8333, 0.2121], ["N", 0.5, 0.3333, 0.2121], ["N", 0.6667, 0.6667, 0.2121], ["N", 0.8333, 1.0, 0.2121], ["N", 0.6667, 0.1667, 0.2121], ["N", 0.8333, 0.5, 0.2121], ["N", 0.0, 0.8333, 0.2121], ["N", 1.0, 0.3333, 0.2121], ["H", 0.3333, 1.0, 0.2318], ["H", 0.1667, 0.1667, 0.2318], ["H", 0.3333, 0.5, 0.2318], ["H", 0.5, 0.8333, 0.2318], ["H", 0.6667, 0.6667, 0.2318], ["H", 0.6667, 0.1667, 0.2318], ["H", 0.8333, 0.5, 0.2318], ["H", 0.0, 0.8333, 0.2318], ["H", 1.0, 0.3333, 0.2318], ["Ba", 0.7869, 0.683, 0.7709], ["Si", 0.6944, 0.53, 0.7115], ["O", 0.2519, 0.4442, 0.7944], ["O", 0.9982, 0.9977, 0.5778], ["O", 0.1072, 0.5315, 0.8242], ["Ba", 0.0461, 0.1708, 0.6129], ["O", 0.6324, 0.4474, 0.8491], ["O", 0.491, 0.6683, 0.9769], ["O", 0.8618, 0.6554, 0.8265], ["Ba", 0.895, 0.7472, 0.596], ["O", 0.4019, 0.9507, 0.7785], ["O", 0.0291, 0.4093, 0.6942], ["O", 0.9212, 0.4165, 0.634], ["Si", 0.5094, 0.2586, 0.9476], ["Ba", 0.9293, 0.4149, 0.7388], ["O", 0.5217, 0.9818, 0.5754], ["O", 0.6714, 0.5069, 0.6283], ["O", 0.2451, 0.3617, 0.6934], ["O", 0.4722, 0.7293, 0.901], ["Si", 0.7686, 0.5467, 0.9399], ["O", 0.5956, 0.4272, 0.9402], ["O", 0.5471, 0.86, 0.617], ["O", 0.6685, 0.5099, 0.5615], ["Ba", 0.3748, 0.0928, 0.8693], ["O", 0.7061, 0.1493, 0.7279], ["O", 0.9809, 0.0191, 0.9627], ["O", 0.3608, 0.2141, 0.9625], ["O", 0.9479, 0.8244, 0.6407], ["Ba", 0.1135, 0.069, 0.7532], ["Ba", 0.8102, 0.3685, 0.8247], ["Ba", 0.8804, 0.5781, 0.662], ["Ba", 0.6603, 0.9207, 0.8667], ["O", 0.7172, 0.0626, 0.9145], ["Ba", 0.0425, 0.2108, 0.8745], ["Si", 0.1202, 0.474, 0.7956], ["Ba", 0.2267, 0.8061, 0.7399], ["O", 0.5522, 0.0877, 0.6371], ["O", 0.175, 0.3611, 0.5784], ["Ba", 0.5012, 0.2005, 0.7327], ["O", 0.97, 0.9764, 0.8998], ["Ba", 0.1675, 0.9997, 0.9328], ["O", 0.384, 0.7004, 0.5766], ["Ba", 0.2911, 0.615, 0.6754], ["O", 0.4741, 0.1663, 0.9216], ["O", 0.2449, 0.0303, 0.7167], ["Ba", 0.1145, 0.0175, 0.6738], ["O", 0.9783, 0.1492, 0.684], ["Ba", 0.7639, 0.2968, 0.8965], ["O", 0.0661, 0.2691, 0.7316], ["Ba", 0.9526, 0.7712, 0.8767], ["Ba", 0.5132, 0.5106, 0.8907], ["O", 0.4032, 0.2133, 0.5748], ["O", 0.5816, 0.4796, 0.7353], ["O", 0.9215, 0.4494, 0.5732], ["O", 0.8008, 0.6573, 0.9634], ["Ba", 0.4623, 0.7357, 0.7964], ["Ba", 0.4423, 0.3622, 0.6653], ["Ba", 0.1318, 0.5995, 0.9332], ["Ba", 0.7121, 0.3203, 0.606], ["O", 0.8028, 0.1982, 0.8573], ["O", 0.3232, 0.8268, 0.6418], ["Ba", 0.9187, 0.2141, 0.9453], ["Ba", 0.1345, 0.5661, 0.6032], ["O", 0.6586, 0.9973, 0.977], ["O", 0.0512, 0.8353, 0.7703], ["Si", 0.5265, 0.8443, 0.5859], ["O", 0.967, 0.3408, 0.7875], ["O", 0.4074, 0.5429, 0.642], ["O", 0.8643, 0.4753, 0.9403], ["Ba", 0.2684, 0.666, 0.8678], ["O", 0.3571, 0.1721, 0.7758], ["O", 0.2513, 0.1802, 0.6339], ["O", 0.5671, 0.8969, 0.6672], ["O", 0.0282, 0.3719, 0.907], ["O", 0.2089, 0.8296, 0.9621], ["Si", 0.4265, 0.0945, 0.7928], ["O", 0.8545, 0.6023, 0.7223], ["Ba", 0.4814, 0.9204, 0.9325], ["O", 0.672, 0.6344, 0.6917], ["Ba", 0.7624, 0.1994, 0.6773], ["O", 0.3467, 0.0617, 0.821], ["Ba", 0.6393, 0.8565, 0.717], ["O", 0.7821, 0.6305, 0.9134], ["O", 0.1171, 0.4454, 0.9733], ["Ba", 0.3881, 0.339, 0.8184], ["Si", 0.7004, 0.6049, 0.8358], ["O", 0.1365, 0.7925, 0.5781], ["O", 0.4458, 0.8166, 0.8389], ["O", 0.721, 0.8675, 0.7633], ["Ba", 0.6663, 0.7354, 0.647], ["Ba", 0.7678, 0.8511, 0.9321], ["O", 0.6023, 0.5976, 0.8115], ["Ba", 0.7435, 0.0972, 0.7738], ["O", 0.7029, 0.7096, 0.8585], ["Ba", 0.433, 0.4425, 0.5997], ["O", 0.595, 0.2047, 0.7946], ["Si", 0.0783, 0.2925, 0.7003], ["O", 0.6657, 0.3893, 0.6945], ["O", 0.1584, 0.6011, 0.7746], ["O", 0.3869, 0.6977, 0.7246], ["O", 0.2099, 0.8439, 0.8923], ["Ba", 0.3019, 0.0118, 0.6073], ["O", 0.3057, 0.2789, 0.8676], ["Ba", 0.3346, 0.4708, 0.7423], ["Ba", 0.1406, 0.7869, 0.8087], ["Si", 0.4924, 0.9221, 0.6422], ["O", 0.6577, 0.8305, 0.5746], ["O", 0.6105, 0.2372, 0.9677]]}, "definitions": "The barrier for holes is the channel's valence edge less the insulator's, and that for electrons is the insulator's conduction edge less the channel's. By our own rule, the glass's valence edge passes over one filled level for every 20 anions, which in oxides usually puts it 0.2 to 0.7 eV under the highest, and with nitrogen can put it further. Its conduction edge passes over up to as many empty levels that are spread over fewer than ten atoms.", "run_times": ["r²SCAN and HSE06 on the channel's crystal (4 atoms): 11 s on 16 vCPUs (Intel Xeon).", "melt, quench and vibrations of the glass with PET-MAD, 6 runs (99 atoms): 1,339 to 1,842 s each on 4 vCPUs (AMD EPYC).", "r²SCAN relaxation of the glass in the DFT code, 6 runs (99 atoms): 392 to 1,253 s each on 16 vCPUs (Intel Xeon).", "levels of the glass in the DFT code, once with HSE06 and twice with dielectric-dependent PBE0, 6 runs (99 atoms): 491 to 1,026 s each on 16 vCPUs (Intel Xeon).", "melt and quench of the insulator on the channel with PET-MAD, 10 runs (276 atoms): 1,271 to 3,115 s each on 16 vCPUs (AMD EPYC).", "r²SCAN relaxation of the stack in the DFT code, 10 runs (366 atoms): 627 to 1,611 s each on 16 vCPUs (Intel Xeon)."]}